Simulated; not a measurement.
{"series": "Pt(CH3)2* → Pt(CH2)(CH3)* + H*, on the clean faces of conductors", "what_changes": "the face", "about": "These values are gathered from the members' own records, and the series may have further members that aren't given here. A pair of members is compared in the methods that have both. The methods disagree on it if two put it in opposite orders, each by more than any stated margin, and it's otherwise too close to tell if one is within that margin. Signs are counted likewise. A percentage is null where the mean size is within the margin. Agreement between methods doesn't show that they're right.", "quantities": [{"quantity": "the reaction's energy, in eV", "methods_and_checks": ["Plane-wave PAW DFT. rev-vdW-DF2 made the structures and vibrations, from starts that learned potentials proposed, and r²SCAN+rVV10, optB88-vdW and RPBE are single points on those structures. optB88-vdW is close kin to rev-vdW-DF2, so their agreement shows little, and RPBE has no dispersion, so it binds large fragments too weakly. A star marks what is adsorbed. Each fragment is alone in its cell on a clean face, where a film that grows is crowded and rough. Energies are electronic, with no zero-point energy unless they say so. Against 9 binding energies of H, O and small molecules on Ru, Rh and Ir, derived from measurements, the mean absolute error was 0.33 eV (29% of the mean size) in rev-vdW-DF2, 0.49 (43%) in r²SCAN+rVV10, 0.33 (29%) in optB88-vdW and 0.29 (25%) in RPBE. In rev-vdW-DF2, all of them were too strong. RPBE's error is mostly that of NH₃ and two alkanes, which it binds too weakly or not at all. In rev-vdW-DF2, 7 differences between them of over 0.2 eV (0.61 on average) were 25% off, and 100% had the right sign. So rev-vdW-DF2 missed our pass mark (0.2 eV and 25%, with differences under 50% off and 85% right in sign). Trends between faces are barely tested. No measured case had a halogen, a precursor or a large ligand, or was on Mo or a compound. In all 26 whole reactions that were checked against tabulated enthalpies (of metal halides, carbonyls and RuO₄), all four methods put the way from the gaseous precursor to the film too far uphill, by a mean 1.6 to 1.9 eV a molecule (47% to 57% of the mean size). Their spread doesn't show this error, and how it's shared among the steps is unknown."], "members": [{"member": "Pt(111)", "rev-vdW-DF2": -0.33, "r²SCAN+rVV10": -0.51, "optB88-vdW": -0.2, "RPBE": -0.09}, {"member": "PtSi(011)", "note": "Pt(CH3)2* has a pose 0.10 eV lower in rev-vdW-DF2 that counts as broken, though its Pt–C distance is only 2.73 Å, so its energy depends on where a bond is taken to end.", "rev-vdW-DF2": 0.02, "r²SCAN+rVV10": -0.15, "optB88-vdW": -0.02, "RPBE": 0.09}], "agreement": {"margin": 0.05, "all methods but RPBE": {"on_each_member's_sign": {"agree": 1, "disagree": 0, "too_close_to_tell": 1}, "on_each_pair's_order": {"agree": 1, "disagree": 0}}, "all methods": {"on_each_member's_sign": {"agree": 1, "disagree": 1}, "on_each_pair's_order": {"agree": 1, "disagree": 0}}, "r²SCAN+rVV10 against rev-vdW-DF2": {"on_each_member's_sign": {"agree": 1, "disagree": 0, "too_close_to_tell": 1}, "on_each_pair's_order": {"agree": 1, "disagree": 0}, "mean_difference": -0.175, "mean_absolute_difference_as_percent_of_the_mean_size": 100.0, "mean_absolute_difference_in_changes_between_members_as_percent_of_their_mean_size": 2.9}, "optB88-vdW against rev-vdW-DF2": {"on_each_member's_sign": {"agree": 1, "disagree": 0, "too_close_to_tell": 1}, "on_each_pair's_order": {"agree": 1, "disagree": 0}, "mean_difference": 0.045, "mean_absolute_difference_as_percent_of_the_mean_size": 48.6, "mean_absolute_difference_in_changes_between_members_as_percent_of_their_mean_size": 48.6}, "RPBE against rev-vdW-DF2": {"on_each_member's_sign": {"agree": 1, "disagree": 0, "too_close_to_tell": 1}, "on_each_pair's_order": {"agree": 1, "disagree": 0}, "mean_difference": 0.155, "mean_absolute_difference_as_percent_of_the_mean_size": 88.6, "mean_absolute_difference_in_changes_between_members_as_percent_of_their_mean_size": 48.6}}}, {"quantity": "the barrier, as the rise from the reactants to the highest of them, the top and the products, in eV", "methods_and_checks": ["Plane-wave PAW DFT. rev-vdW-DF2 made the structures and vibrations, from starts that learned potentials proposed, and r²SCAN+rVV10, optB88-vdW and RPBE are single points on those structures. optB88-vdW is close kin to rev-vdW-DF2, so their agreement shows little, and RPBE has no dispersion, so it binds large fragments too weakly. A star marks what is adsorbed. Each fragment is alone in its cell on a clean face, where a film that grows is crowded and rough. Energies are electronic, with no zero-point energy unless they say so. Against 15 barriers of small molecules on Ru, Rh, Ir and NiAl, derived from measurements (three are those of functionals that match molecular beams, one of them RPBE), the mean absolute error was 0.41 eV (46% of the mean size) in rev-vdW-DF2, 0.50 (55%) in r²SCAN+rVV10, 0.35 (39%) in optB88-vdW and 0.16 (18%) in RPBE. On average rev-vdW-DF2 put the 7 from the gas 0.56 eV (77%) too low, the 5 splittings on the surface 0.29 eV (31%) too low and the 3 recombinations 0.28 eV (22%) too high. In rev-vdW-DF2, 29 differences between them of over 0.2 eV (0.87 on average) were 58% off, and 86% had the right sign. So rev-vdW-DF2 missed our pass mark (0.2 eV and 25%, with differences under 50% off and 85% right in sign). RPBE met it. Trends between faces are barely tested. No measured case had a halogen, a precursor or a large ligand, or was on Mo or a silicide. In all 26 whole reactions that were checked against tabulated enthalpies (of metal halides, carbonyls and RuO₄), all four methods put the way from the gaseous precursor to the film too far uphill, by a mean 1.6 to 1.9 eV a molecule (47% to 57% of the mean size). Their spread doesn't show this error, and how it's shared among the steps is unknown."], "members": [{"member": "Pt(111)", "note": "The top has a second imaginary mode, of 112i cm⁻¹, so a lower structure may lie near.", "rev-vdW-DF2": 0.55, "r²SCAN+rVV10": 0.45, "optB88-vdW": 0.69, "RPBE": 0.78}, {"member": "PtSi(011)", "note": "Pt(CH3)2* has a pose 0.10 eV lower in rev-vdW-DF2 that counts as broken, though its Pt–C distance is only 2.73 Å, so its energy depends on where a bond is taken to end.", "rev-vdW-DF2": 1.53, "r²SCAN+rVV10": 1.63, "optB88-vdW": 1.56, "RPBE": 1.91}], "agreement": {"margin": 0.05, "all methods but RPBE": {"on_each_member's_sign": {"agree": 2, "disagree": 0}, "on_each_pair's_order": {"agree": 1, "disagree": 0}}, "all methods": {"on_each_member's_sign": {"agree": 2, "disagree": 0}, "on_each_pair's_order": {"agree": 1, "disagree": 0}}, "r²SCAN+rVV10 against rev-vdW-DF2": {"on_each_member's_sign": {"agree": 2, "disagree": 0}, "on_each_pair's_order": {"agree": 1, "disagree": 0}, "mean_difference": 0.0, "mean_absolute_difference_as_percent_of_the_mean_size": 9.6, "mean_absolute_difference_in_changes_between_members_as_percent_of_their_mean_size": 20.4}, "optB88-vdW against rev-vdW-DF2": {"on_each_member's_sign": {"agree": 2, "disagree": 0}, "on_each_pair's_order": {"agree": 1, "disagree": 0}, "mean_difference": 0.085, "mean_absolute_difference_as_percent_of_the_mean_size": 8.2, "mean_absolute_difference_in_changes_between_members_as_percent_of_their_mean_size": 11.2}, "RPBE against rev-vdW-DF2": {"on_each_member's_sign": {"agree": 2, "disagree": 0}, "on_each_pair's_order": {"agree": 1, "disagree": 0}, "mean_difference": 0.305, "mean_absolute_difference_as_percent_of_the_mean_size": 29.3, "mean_absolute_difference_in_changes_between_members_as_percent_of_their_mean_size": 15.3}}}]}